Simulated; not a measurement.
{"title": "The residual resistivity of TiSi2 (C54) with C between the sites, 11.9 for each 100 of all its sites", "composition, at.%": {"Ti": 29.8, "Si": 59.6, "C": 10.6}, "the perfect crystal": "TiSi2 (C54), Fddd (70)", "series": ["The residual resistivity of TiSi2 (C54) with C between the sites", "The residual resistivity of TiSi2 (C54) with defects, about 12 for each 100 of all the crystal's sites", "The residual resistivity of conductors with C between the sites, about 12 for each 100 of all the crystal's sites"], "method": "The Kubo–Greenwood formula, summed by our own script on the levels and velocities of plane-wave PAW DFT in VASP 6.6.1, in r²SCAN, PBEsol and LDA, all on structures that PBEsol relaxed at 520 eV on 2×2×2 k-points. Each method has one self-consistent run on each cell, on 8 other inequivalent k-points, at 400 eV, with a Gaussian smearing of 0.1 eV and the PBE PAW datasets C, Si and Ti_pv. The runs have no spin, and no moments were tried. A periodic cell conducts perfectly by itself, so each one's conductivity, as a mean over directions, was summed with an added scattering rate η of 0.1 to 0.5 eV (a Lorentzian's half width), and fitted to 1/(ρ + aη) + cη. The result is the cells' mean ρ, and the extrapolation is our own. The atoms are at rest, so it leaves out phonons, as well as grain boundaries, surfaces, spin–orbit coupling and localisation beyond the cell.", "structures found by": "Three supercells of different shapes each had 70 Ti and 140 Si sites. In each, 25 C atoms were put at random, but at least 2.45 Å apart, on images of one place. That place is the lowest that the learned potential PET-MAD found for a lone one, by relaxing it from 8 holes and points between neighbours. Each cell was shaken and relaxed on PET-MAD, and PBEsol then relaxed its atoms and its cell. The disorder is frozen in, and wasn't annealed. We didn't calculate whether the crystal would hold so much, or would hold it in this form, so a real film may instead have other defects, clusters or a second phase.", "our tests": "We compared about 680 of our results with about 3 defects for each 100 sites, in PBEsol, with the dilute limit by another method and program, which they needn't match exactly. In hosts with ample carriers, about 530 defects with no spin gave a median of 0.99 times that limit, with four fifths between 0.78 and 1.22 times, and all between 0.3 and 2.5. Another 70 weak scatterers, whose limit is under 5 µΩ·cm, gave 0.8 to 2.3 times, and 34 that were run with spin 0.2 to 1.9. In semimetals and other hosts with few carriers, 46 gave 0.1 to 3.3 times. That leaves out the cases that we call unresolved and ten whose guests lay in another place, and no larger amount was compared. The functionals share these errors, so their spread is no bound on them.", "lab check": "This method narrowly passed its lab check on crystals. r²SCAN (or PBEsol, for three with moments) was off by a factor of 1.32 on average, where our limit for passing is 1.35, against the measured residual resistivities of 21 crystals with 2 to 26% of vacancies or solutes. It gave 0.6 to 1.3 times the measured value, but 3.5 times for one nitride whose perfect crystal is unstable. It put in the right order all ten pairs that differ only in amount, and whose measured values differ by over 20%. None had interstitials or exchanged atoms, and none was of NiAl, TiN, Ru, Mo, Rh or Ir.", "doubts": ["Some of these results are doubtful; see the notes after them."], "results": {"r²SCAN": {"the residual resistivity, in µΩ·cm": 211, "the same from each cell alone, µΩ·cm": [225, 207, 201], "the same from η of 0.2 to 0.6 eV, µΩ·cm": 210, "the same for the perfect crystal, which should give zero, µΩ·cm": 1.1, "states at the Fermi level, per eV and atom": 0.31, "the perfect crystal's states there": 0.36}, "PBEsol": {"the residual resistivity, in µΩ·cm": 206, "the same from each cell alone, µΩ·cm": [217, 202, 198], "the same from η of 0.2 to 0.6 eV, µΩ·cm": 206, "the same for the perfect crystal, which should give zero, µΩ·cm": 1.4, "states at the Fermi level, per eV and atom": 0.34, "the perfect crystal's states there": 0.39}, "LDA": {"the residual resistivity, in µΩ·cm": 207, "the same from each cell alone, µΩ·cm": [218, 204, 198], "the same from η of 0.2 to 0.6 eV, µΩ·cm": 207, "the same for the perfect crystal, which should give zero, µΩ·cm": 1.4, "states at the Fermi level, per eV and atom": 0.34, "the perfect crystal's states there": 0.4}}, "the methods' range, as % of their mean": 2, "the resistivity over the number of defects for each 100 of all the sites, µΩ·cm": {"r²SCAN": 18, "PBEsol": 17, "LDA": 17}, "each element's rough share of the states at the Fermi level within the atoms' spheres, in r²SCAN, %": {"Ti": 80, "Si": 16, "C": 4}, "the relaxed cells, in PBEsol": {"density, g/cm³": 4.18, "the perfect crystal's density, g/cm³": 4.18, "swelling over the perfect crystal with as many sites, % by volume (unsure by 0.5 points or more)": 4.0, "a guest's mean number of host atoms within 1.25 times its distance from the second nearest": {"Si": 3.9, "Ti": 1.2}, "the largest principal strain of any cell against the perfect crystal, at equal volumes, % (unsure by up to 2 points)": 6.3, "rms move of the atoms from their sites, Å": 0.23, "shortest and typical distance from an atom of the first element to the nearest of the second, Å": {"C–C": [2.93, 3.26], "C–Ti": [2.0, 2.38], "C–Si": [1.78, 1.87], "Ti–Ti": [2.9, 3.12], "Ti–Si": [2.38, 2.53], "Si–Si": [2.37, 2.47]}}, "the first cell": {"vectors, Å": [[-4.621, -12.31, 4.762], [4.621, 3.866, 13.602], [-11.508, 8.068, 4.407]], "atoms, Å": [["C", -2.15, -4.68, 8.37], ["C", -0.01, -3.98, 14.63], ["C", -5.64, 10.16, 16.74], ["C", -8.11, 1.87, 10.36], ["C", -4.46, -0.13, 17.35], ["C", -2.15, -7.97, 14.7], ["C", -10.24, -2.02, 12.4], ["C", -8.11, 6.15, 16.6], ["C", -9.22, 4.24, 14.43], ["C", -3.43, -10.31, 8.06], ["C", -8.05, -2.36, 14.98], ["C", -3.55, 1.83, 12.35], ["C", -5.58, 1.53, 15.02], ["C", -1.11, -2.39, 10.38], ["C", -10.34, 1.91, 5.73], ["C", -10.38, -6.22, 7.9], ["C", 0.0, 3.9, 14.62], ["C", -5.62, -6.29, 5.95], ["C", -5.79, 1.88, 5.73], ["C", -12.7, -2.27, 17.08], ["C", -12.63, -2.08, 7.83], ["C", -12.67, 1.54, 10.55], ["C", -2.26, 3.95, 8.08], ["C", -4.72, -8.01, 10.2], ["C", -3.52, -2.03, 5.78], ["Si", -15.03, -3.76, 11.27], ["Si", -3.36, -8.77, 6.9], ["Si", -13.8, -3.07, 13.94], ["Si", -2.45, -5.99, 9.55], ["Si", -3.48, -3.6, 6.89], ["Si", -3.56, -0.59, 7.04], ["Si", -2.33, -2.78, 8.89], ["Si", -2.36, 2.41, 9.25], ["Si", -1.16, 0.64, 6.85], ["Si", -1.04, 3.14, 6.84], ["Si", -0.01, 1.13, 9.2], ["Si", -4.58, -5.52, 13.79], ["Si", -3.43, -7.73, 11.68], ["Si", -3.47, -4.94, 11.51], ["Si", -2.36, -6.64, 13.53], ["Si", -2.34, -1.47, 13.56], ["Si", -1.04, -3.84, 11.59], ["Si", -1.19, -0.77, 11.47], ["Si", -0.04, -2.64, 13.38], ["Si", 0.05, 2.35, 13.47], ["Si", 1.18, 0.5, 11.37], ["Si", 1.17, 3.13, 11.51], ["Si", 2.35, 0.98, 13.63], ["Si", -2.25, -5.68, 18.35], ["Si", -1.07, -7.76, 16.29], ["Si", -1.07, -5.13, 16.16], ["Si", -4.55, -11.0, 4.81], ["Si", -4.61, -5.39, 4.43], ["Si", 1.17, -3.62, 16.12], ["Si", 1.14, -0.94, 15.9], ["Si", -2.3, -6.81, 4.57], ["Si", -2.33, -1.29, 4.33], ["Si", -1.19, -3.38, 2.29], ["Si", -1.17, -0.74, 2.27], ["Si", -11.54, 5.28, 8.94], ["Si", -4.7, -9.84, 9.47], ["Si", -5.78, 0.48, 7.03], ["Si", -5.79, 3.43, 6.88], ["Si", -4.65, 1.23, 9.07], ["Si", -9.18, -5.67, 13.81], ["Si", -3.47, 4.71, 6.65], ["Si", -8.06, -5.04, 11.54], ["Si", -6.75, -6.84, 14.02], ["Si", -6.79, -1.52, 13.51], ["Si", -5.77, -3.52, 11.4], ["Si", -5.74, -0.93, 11.31], ["Si", -4.57, -2.96, 13.61], ["Si", -4.69, 2.69, 13.69], ["Si", -3.6, 0.35, 11.13], ["Si", -3.41, 3.37, 11.18], ["Si", -2.27, 1.12, 13.82], ["Si", -2.29, 6.6, 13.5], ["Si", -1.11, 4.56, 11.33], ["Si", -5.72, -5.1, 16.01], ["Si", 0.0, 5.35, 13.34], ["Si", -4.61, -1.79, 18.36], ["Si", -3.48, -3.6, 15.92], ["Si", -3.44, -1.05, 15.77], ["Si", -2.27, -3.02, 18.05], ["Si", -6.93, -1.32, 4.67], ["Si", -1.19, 0.44, 15.89], ["Si", -1.23, 3.06, 16.08], ["Si", -4.72, -2.78, 4.38], ["Si", -4.58, 2.73, 4.23], ["Si", -3.41, 0.73, 2.46], ["Si", -8.04, -9.01, 6.87], ["Si", -2.3, 1.25, 4.64], ["Si", -6.96, -5.5, 9.26], ["Si", -5.7, -7.81, 7.1], ["Si", -5.86, -4.73, 7.09], ["Si", -4.8, -6.65, 8.96], ["Si", -4.63, -1.46, 9.12], ["Si", -8.07, 4.65, 6.83], ["Si", -8.09, 7.29, 6.83], ["Si", -6.9, 5.17, 9.04], ["Si", -11.52, -1.65, 13.89], ["Si", -10.4, -3.71, 11.37], ["Si", -10.21, -0.66, 11.13], ["Si", -9.25, -3.18, 13.68], ["Si", -9.16, 2.44, 13.64], ["Si", -8.02, 0.37, 11.57], ["Si", -8.22, 3.39, 11.52], ["Si", -6.94, 1.16, 13.56], ["Si", -6.91, 6.65, 13.39], ["Si", -5.78, 4.59, 11.27], ["Si", -5.72, 7.22, 11.25], ["Si", -4.62, 5.18, 13.51], ["Si", -9.17, -1.7, 18.28], ["Si", -7.99, -3.85, 16.22], ["Si", -8.17, -0.9, 16.21], ["Si", -6.9, -3.04, 18.26], ["Si", -6.87, 2.33, 18.2], ["Si", -5.77, -0.02, 15.96], ["Si", -5.85, 3.17, 16.08], ["Si", -4.46, 1.35, 18.51], ["Si", -4.55, 6.56, 17.81], ["Si", -3.55, 4.47, 15.73], ["Si", -3.43, 7.12, 15.68], ["Si", -6.97, 1.23, 4.25], ["Si", -11.57, -5.62, 9.41], ["Si", -5.83, -3.91, 20.31], ["Si", -10.26, -4.7, 6.75], ["Si", -9.26, -7.04, 9.34], ["Si", -9.2, -1.47, 9.11], ["Si", -8.05, -3.43, 6.96], ["Si", -8.06, -0.81, 6.9], ["Si", -6.9, -2.88, 9.17], ["Si", -6.89, 2.62, 8.89], ["Si", -12.49, 0.22, 11.8], ["Si", -1.13, -4.68, 6.76], ["Si", -11.41, 1.07, 13.75], ["Si", -0.06, -1.39, 8.83], ["Si", -10.48, 4.65, 11.19], ["Si", -10.4, 7.28, 11.12], ["Si", -9.38, 5.54, 13.18], ["Si", 2.24, 2.49, 9.42], ["Si", -8.02, 8.49, 11.16], ["Si", -12.64, -0.82, 15.85], ["Si", -6.82, 9.26, 13.71], ["Si", 0.05, -5.78, 13.81], ["Si", -10.33, 0.37, 15.97], ["Si", -10.29, 2.93, 16.03], ["Si", -9.19, 1.0, 18.22], ["Si", -9.25, 6.46, 18.17], ["Si", -8.1, 4.32, 15.95], ["Si", -7.96, 7.5, 15.42], ["Si", -7.0, 4.95, 18.04], ["Si", -6.89, 10.52, 18.23], ["Si", -5.69, 8.47, 15.78], ["Si", -10.28, -0.8, 20.26], ["Si", -9.23, 5.21, 4.65], ["Si", -13.8, -1.51, 9.32], ["Si", -8.07, 0.2, 20.31], ["Si", -7.96, 3.23, 20.22], ["Si", -11.53, -2.96, 9.33], ["Si", -11.56, 2.65, 8.92], ["Si", -10.35, 0.42, 6.95], ["Si", -10.42, 3.42, 6.92], ["Si", -9.27, 1.19, 8.92], ["Si", -9.22, 6.68, 8.97], ["Ti", -1.07, -6.35, 11.52], ["Ti", -2.43, -8.49, 9.35], ["Ti", -1.21, 1.85, 11.38], ["Ti", -2.29, -0.11, 9.08], ["Ti", -3.32, -6.46, 15.99], ["Ti", 0.11, 3.95, 9.18], ["Ti", -1.14, -2.31, 15.83], ["Ti", -2.21, -4.2, 13.77], ["Ti", 1.1, 1.86, 15.8], ["Ti", 0.0, -0.19, 13.64], ["Ti", -5.72, -10.34, 7.03], ["Ti", 2.31, 3.82, 13.67], ["Ti", -3.38, -6.16, 6.91], ["Ti", -4.55, -8.19, 4.75], ["Ti", -1.28, -2.03, 6.64], ["Ti", -2.4, -3.97, 4.55], ["Ti", 1.2, 1.89, 7.01], ["Ti", -0.04, -0.07, 4.54], ["Ti", -3.45, 5.9, 11.31], ["Ti", -4.55, 3.9, 9.03], ["Ti", -5.83, -2.46, 15.88], ["Ti", -6.9, -4.24, 13.73], ["Ti", -3.5, 1.71, 16.0], ["Ti", -4.61, -0.09, 13.62], ["Ti", -1.12, 5.75, 15.7], ["Ti", -2.27, 3.81, 13.55], ["Ti", -8.05, -6.23, 6.95], ["Ti", -4.53, -4.36, 18.22], ["Ti", -5.74, -2.12, 6.86], ["Ti", -6.94, -4.11, 4.62], ["Ti", -3.48, 2.0, 6.83], ["Ti", -4.65, 0.0, 4.64], ["Ti", -5.73, -6.39, 11.47], ["Ti", -6.93, -8.29, 9.2], ["Ti", -3.37, -2.25, 11.31], ["Ti", -4.48, -4.19, 9.17], ["Ti", -10.38, -2.35, 16.08], ["Ti", -11.5, -4.34, 13.78], ["Ti", -7.96, 1.63, 15.95], ["Ti", -9.17, -0.41, 13.72], ["Ti", -5.86, 5.82, 15.71], ["Ti", -6.99, 3.93, 13.57], ["Ti", -8.04, -2.4, 20.58], ["Ti", -4.62, 7.95, 13.52], ["Ti", -10.45, -2.15, 6.97], ["Ti", -6.8, -0.32, 18.21], ["Ti", -8.09, 1.93, 6.69], ["Ti", -4.62, 3.89, 18.18], ["Ti", -5.73, 5.98, 6.82], ["Ti", -6.92, 3.93, 4.48], ["Ti", -8.1, -2.2, 11.37], ["Ti", -9.25, -4.28, 9.16], ["Ti", -5.81, 1.85, 11.31], ["Ti", -6.96, -0.06, 9.17], ["Ti", 1.2, -2.28, 11.24], ["Ti", -0.02, -4.15, 9.18], ["Ti", -7.93, 9.91, 15.95], ["Ti", -9.23, 8.03, 13.39], ["Ti", -10.25, 1.68, 20.59], ["Ti", -11.6, -0.38, 18.21], ["Ti", -12.66, 1.92, 6.75], ["Ti", -9.27, 3.68, 18.22], ["Ti", -10.36, 5.98, 6.78], ["Ti", -6.93, 7.61, 18.08], ["Ti", -12.66, -2.29, 11.56], ["Ti", -13.81, -4.37, 9.16], ["Ti", -10.42, 1.87, 11.37], ["Ti", -11.59, -0.07, 9.15], ["Ti", -8.07, 5.94, 11.16], ["Ti", -9.21, 3.84, 9.1]]}, "notes_on_the_results": {"doubts": ["A cell changed its shape by 6%, which a film's surroundings might not allow."]}, "run_times": ["relaxations with the learned potential PET-MAD, and not DFT, 5 runs (55 to 235 atoms): 32 to 250 s each on 4 vCPUs (AMD EPYC, Intel Xeon).", "PBEsol relaxation, in VASP, 6 runs (210 to 235 atoms): 850 to 10,367 s each on 32 vCPUs (AMD EPYC).", "r²SCAN single point with optical matrix elements, in VASP, 6 runs (210 to 235 atoms): 1,376 to 4,175 s each on 32 vCPUs (AMD EPYC, Intel Xeon).", "PBEsol single point with optical matrix elements, in VASP, 6 runs (210 to 235 atoms): 994 to 3,533 s each on 32 vCPUs (AMD EPYC, Intel Xeon).", "LDA single point with optical matrix elements, in VASP, 6 runs (210 to 235 atoms): 929 to 3,161 s each on 32 vCPUs (AMD EPYC, Intel Xeon)."]}